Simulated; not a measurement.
{"formula": "Zr3Al2O", "space_group": "P4_132", "property": "relaxed structure and formation energy", "method": {"name": "r²SCAN", "program": "dft", "known_error": "On alloys and other crystals with few anions or none in our tests, it missed measured formation enthalpies by 0.05 eV per atom and volumes by 1.5% on average."}, "notes": ["A learned potential took the relaxation's first steps, and DFT finished it. No distortion of lower symmetry was looked for, except any that an order of spins or orbitals brings, so the crystal may be unstable against one.", "The hull is built from a list of measured and predicted phases of these elements, in the same method. Most of those were relaxed by a learned potential and then loosely by DFT, which in a few left the potential's cell as it was.", "In our tests the cohesive energies of 22 transition metals missed by 0.4 eV per atom on average, and a compound carries its elements' errors in proportion.", "The states at the Fermi level are averaged over about 0.1 eV.", "The formation energy is relative to ω-Zr (lower in r²SCAN than its usual form), fcc Al and O₂ molecules.", "Our list of phases has no other structure of this formula, so none was compared."], "structure": {"cell": {"a": 7.368}, "sites": [["Zr", "12d", 0.125, 0.2055, 0.4555], ["Al", "8c", 0.0721, 0.0721, 0.0721], ["O", "4a", 0.375, 0.375, 0.375]], "relaxed_in": "r²SCAN", "before_relaxation": {"source": "a calculated one from the Alexandria database", "space_group": "P4_132", "cell": {"a": 7.402}, "sites": [["Zr", "12d", 0.125, 0.2057, 0.4557], ["Al", "8c", 0.0716, 0.0716, 0.0716], ["O", "4a", 0.375, 0.375, 0.375]]}}, "values": {"formation_energy_eV_per_atom": -1.325, "energy_above_hull_meV_per_atom": 4, "cohesive_energy_eV_per_atom": 5.84, "band_gap_eV": 0.0, "states_at_fermi_level_per_eV_per_atom": 0.3, "unenhanced_sommerfeld_coefficient_mJ_per_K2_per_mol_of_atoms": 0.72, "density_g_per_cm3": 5.71, "volume_Å3_per_atom": 16.67, "magnetic_order": "none", "dimensions_of_bonding": 3, "is_polar": false, "nearest_neighbours_Å": {"Zr–O": 2.3, "Al–Al": 2.72}, "neighbours": {"Zr": "2 O at 2.30 Å (157° apart), 6 Al (2 at 3.02, 2 at 3.07 and 2 at 3.15 Å) and 6 Zr (2 at 3.06 and 4 at 3.11 Å)", "Al": "3 Al at 2.72 Å and 9 Zr (3 at 3.02, 3 at 3.07 and 3 at 3.15 Å) [icosahedron]", "O": "6 Zr at 2.30 Å"}, "lowest_mixture_of_other_formulas": [{"formula": "Zr6Al7", "space_group": "R-3m", "share_of_atoms": 0.433, "formation_energy_eV_per_atom": -0.558, "structure_is_by_analogy": true}, {"formula": "ZrO", "space_group": "P-62m", "share_of_atoms": 0.333, "formation_energy_eV_per_atom": -2.905, "structure_is_by_analogy": true}, {"formula": "Zr4Al3", "space_group": "P6/mmm", "share_of_atoms": 0.233, "formation_energy_eV_per_atom": -0.512, "structure_is_from": "the Materials Project"}], "energy_above_that_mixture_meV_per_atom": 4}, "notes_on_the_results": {"notes": ["The relaxed crystal is itself among the listed phases, one from Alexandria.", "No lower state came from starting with parallel spins."]}, "run_times": {"relaxation_and_ground_state": ["The learned potential PET-MAD, first guess at the structure, which DFT may not use (24 atoms): 13 s on 4 vCPUs (AMD EPYC).", "r²SCAN single point, 3 runs (24 atoms): from 14 s (5×5×5 k-mesh, light settings) to 32 s (256 k-points) on 4 vCPUs (Intel Xeon), summing to 74 s.", "r²SCAN single point, 2 runs (24 atoms, 5×5×5 k-mesh, spin-polarised, light settings): 18 to 31 s each on 16 vCPUs.", "r²SCAN relaxation (24 atoms, 5×5×5 k-mesh, spin-polarised, 5 steps): 95 s on 16 vCPUs (AMD EPYC).", "r²SCAN single point with band energies (24 atoms, 108 k-points, bands at 51 k-points): 26 s on 16 vCPUs (AMD EPYC).", "Together these used 51 vCPU-minutes."]}}